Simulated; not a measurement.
{"material": "amorphous Ti₀.₈Sc₀.₂O₁.₉ on Si", "family": "amorphous insulators on silicon, germanium and other cubic channels", "design": {"channel": "Si", "host": "Ti", "guest": "Sc", "share": 0.2, "nitrogen": 0}, "what": "one periodic stack of amorphous Ti₀.₈Sc₀.₂O₁.₉ and Si(001), with two interfaces", "formula": "Sc8Ti32O92Si88", "method": "A stack is periodic, with two abrupt interfaces on Si(001), and has no native oxide, interlayer, hydrogen or fixed charge. The insulator has just enough extra anions to take the electrons of the faces' cut bonds. The insulator was melted and quenched between the faces by the learned potential PET-MAD, with every mass set to 25 u, under restraints that keep the channel whole, its back bonds free of anions, the anions apart and the film unpolarised. Then r²SCAN relaxed it for up to about eight steps at one k-point, with the channel's inner planes held, and lined up the two sides by the potentials at their atoms. The insulator's edges are medians over 6 cells of the glass alone, which PET-MAD quenched and r²SCAN relaxed. They are from PBE0 with 1/ε∞ of exact exchange, in one snapshot of PET-MAD's zero-point and 300 K vibrations. The channel's edges are HSE06's at r²SCAN's lattice, with the valence edge raised as spin–orbit coupling raises r²SCAN's. The code is our DFT code, but for the channel's lattice and spin–orbit shift and the glass's ε∞, which are VASP's.", "check_against_measurements": {"summary": "This method failed its check, against internal photoemission from one group on 12 channels and photoemission from seven groups on silicon. Between channels, a change in the insulator's conduction edge over the channel's valence edge was 0.68 eV off (root mean square), where 0.5 was allowed and predicting no change gives 0.70. A change of insulator was 0.69 eV off for electrons, against 0.64, and 0.87 for holes, against 0.92. Without silica, both were about twice as far off as predicting no change. Against internal photoemission, the conduction edges of insulators other than silica lay 0.5 eV too low on silicon, on average, and 0.5 eV too high on germanium. Barriers for holes were 0.7 eV too high on average, and Al₂O₃'s and HfO₂'s on silicon 0.9 to 2.3 eV too high. Nine of the alloy channels weren't compared, SiGe among them. The channel's gap, which the barrier for electrons subtracts, is unchecked, as are the density, the permittivity and the bonds.", "properties": {}}, "caveats": ["The potential feels no long-range field, and it sets where the ions near the interface end up, and so the interface's dipole. Melting eight pairs again in r²SCAN moved their mean barriers by up to 0.7 eV, and the standard errors leave that out.", "A stack has a gap if r²SCAN gives it over 0.3 eV at its one k-point. The others are averaged in, and the mean is unsound if they are the majority.", "By our own rule, a cell is partly crystallised if its cations' strongest Bragg peak is over half a perfect crystal's. Glassy ones have 0.15 to 0.4 of it, and some lie between.", "The hybrid's gaps of these glasses can miss those of real films by about 2 eV either way. Silica's is 9.9 eV against a measured 8.9 (Afanas'ev and Stesmans, 2000)."], "against_photoemission": "This very pair wasn't compared. In the check's TiO₂ on Si, the barrier for holes is 1.13 eV above one group's measured value. This design may miss by another amount.", "this_stack": {"electron_barrier_ev": null, "hole_barrier_ev": null, "r2scan_gap_at_one_k_point_ev": 0.071}, "mean_of_all_stacks": {"electron_barrier_ev": null, "hole_barrier_ev": null, "percent_with_a_gap": 10.0}, "partly_crystallised": false, "strongest_bragg_peak_of_the_cations": 0.293, "mean_atom_of_the_channel_faces": {"bonds_to_insulator_anions": 2.0, "bonds_to_insulator_cations": 0.0, "bonds_along_the_face": 0.0, "share_with_under_four_bonds": 0.0}, "largest_force_left_ev_angstrom": 0.208, "quench_ps": 13.8, "structure_from_learned_potential": {"lattice_angstrom": [[10.88, 0.0, 0.0], [0.0, 10.88, 0.0], [0.0, 0.0, 30.675]], "sites_fractional": [["Si", 0.9752, 0.9773, 0.4385], ["Si", 0.2613, 0.2736, 0.4465], ["Si", 0.0038, 0.5256, 0.4423], ["Si", 0.217, 0.7293, 0.4463], ["Si", 0.5174, 0.0264, 0.445], ["Si", 0.7414, 0.2175, 0.4455], ["Si", 0.4798, 0.4715, 0.4444], ["Si", 0.7706, 0.7711, 0.4443], ["Si", 0.1161, 0.3753, 0.4016], ["Si", 0.3704, 0.129, 0.4015], ["Si", 0.124, 0.8717, 0.3983], ["Si", 0.3718, 0.6234, 0.4034], ["Si", 0.6296, 0.3681, 0.4021], ["Si", 0.868, 0.1168, 0.3949], ["Si", 0.6213, 0.8764, 0.4016], ["Si", 0.8688, 0.6304, 0.3967], ["Si", 0.9979, 0.2484, 0.3553], ["Si", 0.2506, 0.0005, 0.3561], ["Si", 0.9997, 0.7495, 0.3533], ["Si", 0.2468, 0.4997, 0.3566], ["Si", 0.5001, 0.2496, 0.3558], ["Si", 0.7427, 0.9936, 0.3531], ["Si", 0.4968, 0.7483, 0.3575], ["Si", 0.7465, 0.497, 0.3556], ["Si", 0.125, 0.125, 0.3103], ["Si", 0.375, 0.375, 0.3103], ["Si", 0.125, 0.625, 0.3103], ["Si", 0.375, 0.875, 0.3103], ["Si", 0.625, 0.125, 0.3103], ["Si", 0.875, 0.375, 0.3103], ["Si", 0.625, 0.625, 0.3103], ["Si", 0.875, 0.875, 0.3103], ["Si", 0.0, 0.0, 0.266], ["Si", 0.25, 0.25, 0.266], ["Si", 0.0, 0.5, 0.266], ["Si", 0.25, 0.75, 0.266], ["Si", 0.5, 0.0, 0.266], ["Si", 0.75, 0.25, 0.266], ["Si", 0.5, 0.5, 0.266], ["Si", 0.75, 0.75, 0.266], ["Si", 0.125, 0.375, 0.2217], ["Si", 0.375, 0.125, 0.2217], ["Si", 0.125, 0.875, 0.2217], ["Si", 0.375, 0.625, 0.2217], ["Si", 0.625, 0.375, 0.2217], ["Si", 0.875, 0.125, 0.2217], ["Si", 0.625, 0.875, 0.2217], ["Si", 0.875, 0.625, 0.2217], ["Si", 0.0, 0.25, 0.1773], ["Si", 0.25, 0.0, 0.1773], ["Si", 0.0, 0.75, 0.1773], ["Si", 0.25, 0.5, 0.1773], ["Si", 0.5, 0.25, 0.1773], ["Si", 0.75, 0.0, 0.1773], ["Si", 0.5, 0.75, 0.1773], ["Si", 0.75, 0.5, 0.1773], ["Si", 0.125, 0.125, 0.133], ["Si", 0.375, 0.375, 0.133], ["Si", 0.125, 0.625, 0.133], ["Si", 0.375, 0.875, 0.133], ["Si", 0.625, 0.125, 0.133], ["Si", 0.875, 0.375, 0.133], ["Si", 0.625, 0.625, 0.133], ["Si", 0.875, 0.875, 0.133], ["Si", 0.0013, 0.0015, 0.0874], ["Si", 0.2481, 0.2491, 0.0885], ["Si", 0.0006, 0.4987, 0.0868], ["Si", 0.2475, 0.7526, 0.0882], ["Si", 0.5017, 0.9967, 0.0869], ["Si", 0.7549, 0.2459, 0.087], ["Si", 0.5025, 0.4989, 0.0902], ["Si", 0.7489, 0.7509, 0.0881], ["Si", 0.117, 0.3633, 0.042], ["Si", 0.3785, 0.1278, 0.0443], ["Si", 0.1343, 0.8861, 0.042], ["Si", 0.3646, 0.6129, 0.0479], ["Si", 0.6366, 0.3826, 0.0458], ["Si", 0.8745, 0.118, 0.0399], ["Si", 0.6178, 0.8651, 0.0407], ["Si", 0.8841, 0.6356, 0.0435], ["Si", 0.0139, 0.2239, 0.9922], ["Si", 0.2403, 0.0337, 0.9945], ["Si", 0.9985, 0.7761, 0.9976], ["Si", 0.2689, 0.4636, 0.0015], ["Si", 0.4913, 0.2753, 0.0056], ["Si", 0.771, 0.9636, 0.9976], ["Si", 0.4959, 0.7124, 0.0003], ["Si", 0.7332, 0.5362, 0.0013], ["O", 0.2344, 0.7863, 0.4958], ["O", 0.3568, 0.5865, 0.8827], ["O", 0.8328, 0.2439, 0.486], ["Ti", 0.8114, 0.6037, 0.9003], ["O", 0.2107, 0.2611, 0.78], ["O", 0.068, 0.8784, 0.5743], ["O", 0.9011, 0.1843, 0.7221], ["O", 0.5964, 0.7303, 0.6334], ["Ti", 0.9079, 0.7812, 0.8201], ["O", 0.859, 0.6072, 0.8048], ["O", 0.4376, 0.2537, 0.6382], ["O", 0.1477, 0.0227, 0.6454], ["Ti", 0.6948, 0.5713, 0.8041], ["O", 0.199, 0.4781, 0.8172], ["Ti", 0.2783, 0.8989, 0.6447], ["O", 0.2044, 0.2348, 0.4939], ["O", 0.599, 0.4666, 0.6629], ["O", 0.0693, 0.7007, 0.83], ["O", 0.0622, 0.6408, 0.5524], ["O", 0.6789, 0.5604, 0.8675], ["O", 0.1649, 0.7947, 0.6862], ["O", 0.6976, 0.5886, 0.7383], ["O", 0.4499, 0.9709, 0.4887], ["O", 0.228, 0.5433, 0.7288], ["O", 0.8322, 0.6121, 0.6694], ["Ti", 0.156, 0.5073, 0.589], ["O", 0.6786, 0.1554, 0.6092], ["Ti", 0.1883, 0.7788, 0.5525], ["O", 0.423, 0.428, 0.8022], ["O", 0.9211, 0.0833, 0.647], ["O", 0.6276, 0.0506, 0.6804], ["Ti", 0.1062, 0.8553, 0.7383], ["O", 0.4107, 0.9854, 0.6606], ["O", 0.081, 0.7322, 0.9572], ["O", 0.556, 0.685, 0.8137], ["O", 0.5251, 0.2016, 0.7992], ["O", 0.3367, 0.5104, 0.6486], ["O", 0.6082, 0.6155, 0.9922], ["Ti", 0.0382, 0.1254, 0.6892], ["Ti", 0.6512, 0.9148, 0.904], ["O", 0.0901, 0.2856, 0.6782], ["Sc", 0.767, 0.1793, 0.6716], ["O", 0.6831, 0.4072, 0.7963], ["O", 0.9995, 0.4283, 0.5756], ["Sc", 0.524, 0.6761, 0.8868], ["O", 0.9132, 0.439, 0.7265], ["O", 0.4893, 0.8612, 0.8837], ["O", 0.4221, 0.7243, 0.9538], ["Ti", 0.4468, 0.398, 0.6664], ["O", 0.2297, 0.8307, 0.7782], ["Ti", 0.5843, 0.8216, 0.7781], ["O", 0.8366, 0.3602, 0.6538], ["O", 0.3818, 0.3686, 0.9901], ["Ti", 0.7594, 0.7166, 0.6242], ["O", 0.2685, 0.6422, 0.5795], ["Ti", 0.8354, 0.2865, 0.7681], ["O", 0.3068, 0.8766, 0.5851], ["O", 0.9531, 0.2707, 0.9478], ["Ti", 0.5158, 0.109, 0.6234], ["Ti", 0.9267, 0.5481, 0.5451], ["O", 0.5402, 0.5212, 0.4882], ["O", 0.656, 0.9767, 0.5312], ["Ti", 0.7376, 0.4652, 0.6937], ["O", 0.5766, 0.9462, 0.6061], ["Ti", 0.9865, 0.4154, 0.6746], ["O", 0.0306, 0.0494, 0.4796], ["Ti", 0.1607, 0.8463, 0.8312], ["O", 0.6231, 0.1286, 0.4583], ["Sc", 0.9865, 0.1841, 0.5157], ["O", 0.0932, 0.0166, 0.7302], ["O", 0.2495, 0.8235, 0.8848], ["Ti", 0.5453, 0.3304, 0.7692], ["Ti", 0.4958, 0.9394, 0.5456], ["O", 0.8099, 0.8607, 0.6002], ["Sc", 0.909, 0.2913, 0.8853], ["O", 0.9663, 0.7579, 0.7423], ["O", 0.9341, 0.4945, 0.4886], ["O", 0.7296, 0.2354, 0.8806], ["O", 0.5281, 0.8203, 0.7226], ["O", 0.4277, 0.0994, 0.5694], ["Ti", 0.2724, 0.4131, 0.7694], ["O", 0.4198, 0.3623, 0.7246], ["O", 0.7547, 0.8032, 0.7774], ["Ti", 0.2336, 0.6228, 0.6785], ["O", 0.7831, 0.611, 0.5738], ["O", 0.268, 0.2908, 0.8719], ["Ti", 0.3587, 0.4302, 0.8607], ["O", 0.6869, 0.3106, 0.7227], ["O", 0.6765, 0.7537, 0.9166], ["O", 0.0984, 0.5417, 0.6487], ["O", 0.1155, 0.144, 0.5683], ["O", 0.8764, 0.7498, 0.8751], ["O", 0.8915, 0.0762, 0.5606], ["Ti", 0.5792, 0.8908, 0.6719], ["Sc", 0.278, 0.2153, 0.554], ["Ti", 0.7423, 0.0068, 0.5792], ["O", 0.5539, 0.9699, 0.7975], ["O", 0.727, 0.7091, 0.4887], ["O", 0.2214, 0.5157, 0.956], ["O", 0.1281, 0.1275, 0.9819], ["Sc", 0.2454, 0.6782, 0.9317], ["O", 0.4971, 0.3742, 0.8868], ["Sc", 0.6178, 0.6245, 0.5304], ["O", 0.931, 0.4887, 0.8821], ["Ti", 0.8118, 0.7207, 0.7222], ["O", 0.1167, 0.6194, 0.4544], ["O", 0.7526, 0.83, 0.6841], ["Ti", 0.44, 0.6751, 0.6001], ["Ti", 0.6439, 0.0859, 0.8271], ["O", 0.3568, 0.7391, 0.6548], ["O", 0.9312, 0.3492, 0.8095], ["O", 0.7047, 0.0012, 0.9518], ["O", 0.3729, 0.3706, 0.4576], ["Ti", 0.5796, 0.2376, 0.9046], ["O", 0.8834, 0.8684, 0.9843], ["O", 0.791, 0.5243, 0.9525], ["Ti", 0.0295, 0.0264, 0.5975], ["O", 0.5, 0.7645, 0.5498], ["O", 0.7651, 0.1547, 0.7943], ["O", 0.878, 0.8726, 0.4556], ["Sc", 0.0153, 0.5138, 0.8245], ["O", 0.7339, 0.9616, 0.8564], ["O", 0.2476, 0.3832, 0.5741], ["Ti", 0.351, 0.9607, 0.8917], ["O", 0.2555, 0.0256, 0.8465], ["O", 0.0148, 0.9157, 0.814], ["O", 0.3089, 0.9975, 0.948], ["O", 0.5644, 0.2251, 0.9632], ["O", 0.5145, 0.5474, 0.5821], ["O", 0.5274, 0.0874, 0.8822], ["Ti", 0.1871, 0.1868, 0.8364], ["O", 0.0408, 0.1864, 0.859]]}, "structure_after_r2scan": {"lattice_angstrom": [[10.88, 0.0, 0.0], [0.0, 10.88, 0.0], [0.0, 0.0, 30.675]], "sites_fractional": [["Si", 0.9761, 0.978, 0.4374], ["Si", 0.263, 0.2786, 0.444], ["Si", 0.0082, 0.527, 0.4474], ["Si", 0.2193, 0.7317, 0.446], ["Si", 0.5198, 0.0331, 0.4437], ["Si", 0.7439, 0.2217, 0.443], ["Si", 0.4806, 0.4738, 0.4451], ["Si", 0.771, 0.7755, 0.4432], ["Si", 0.1149, 0.38, 0.4021], ["Si", 0.3703, 0.1314, 0.4007], ["Si", 0.1252, 0.8721, 0.3981], ["Si", 0.373, 0.625, 0.4039], ["Si", 0.6298, 0.3722, 0.4021], ["Si", 0.8697, 0.1178, 0.3939], ["Si", 0.6207, 0.8789, 0.4016], ["Si", 0.8708, 0.628, 0.3997], ["Si", 0.9991, 0.2502, 0.3551], ["Si", 0.2513, 0.0008, 0.3556], ["Si", 0.9995, 0.7475, 0.3542], ["Si", 0.2473, 0.5019, 0.3566], ["Si", 0.5017, 0.2515, 0.3556], ["Si", 0.7432, 0.9943, 0.3528], ["Si", 0.4973, 0.7492, 0.3572], ["Si", 0.7487, 0.4988, 0.3559], ["Si", 0.125, 0.125, 0.3103], ["Si", 0.375, 0.375, 0.3103], ["Si", 0.125, 0.625, 0.3103], ["Si", 0.375, 0.875, 0.3103], ["Si", 0.625, 0.125, 0.3103], ["Si", 0.875, 0.375, 0.3103], ["Si", 0.625, 0.625, 0.3103], ["Si", 0.875, 0.875, 0.3103], ["Si", 0.0, 0.0, 0.266], ["Si", 0.25, 0.25, 0.266], ["Si", 0.0, 0.5, 0.266], ["Si", 0.25, 0.75, 0.266], ["Si", 0.5, 0.0, 0.266], ["Si", 0.75, 0.25, 0.266], ["Si", 0.5, 0.5, 0.266], ["Si", 0.75, 0.75, 0.266], ["Si", 0.125, 0.375, 0.2217], ["Si", 0.375, 0.125, 0.2217], ["Si", 0.125, 0.875, 0.2217], ["Si", 0.375, 0.625, 0.2217], ["Si", 0.625, 0.375, 0.2217], ["Si", 0.875, 0.125, 0.2217], ["Si", 0.625, 0.875, 0.2217], ["Si", 0.875, 0.625, 0.2217], ["Si", 0.0, 0.25, 0.1773], ["Si", 0.25, 0.0, 0.1773], ["Si", 0.0, 0.75, 0.1773], ["Si", 0.25, 0.5, 0.1773], ["Si", 0.5, 0.25, 0.1773], ["Si", 0.75, 0.0, 0.1773], ["Si", 0.5, 0.75, 0.1773], ["Si", 0.75, 0.5, 0.1773], ["Si", 0.125, 0.125, 0.133], ["Si", 0.375, 0.375, 0.133], ["Si", 0.125, 0.625, 0.133], ["Si", 0.375, 0.875, 0.133], ["Si", 0.625, 0.125, 0.133], ["Si", 0.875, 0.375, 0.133], ["Si", 0.625, 0.625, 0.133], ["Si", 0.875, 0.875, 0.133], ["Si", 0.0019, 0.0006, 0.0881], ["Si", 0.2484, 0.2502, 0.0888], ["Si", 0.0004, 0.4991, 0.0865], ["Si", 0.2485, 0.7521, 0.0887], ["Si", 0.5025, 0.9971, 0.087], ["Si", 0.7549, 0.2454, 0.0879], ["Si", 0.5025, 0.4995, 0.0904], ["Si", 0.7512, 0.7495, 0.087], ["Si", 0.1225, 0.3691, 0.0419], ["Si", 0.3789, 0.1291, 0.0449], ["Si", 0.136, 0.8854, 0.0429], ["Si", 0.368, 0.6177, 0.0478], ["Si", 0.6355, 0.38, 0.0466], ["Si", 0.8762, 0.1194, 0.0412], ["Si", 0.6214, 0.8691, 0.04], ["Si", 0.8854, 0.6324, 0.0408], ["Si", 0.0187, 0.2248, 0.9967], ["Si", 0.2395, 0.0347, 0.9969], ["Si", 0.003, 0.7782, 0.9976], ["Si", 0.2739, 0.4714, 0.0012], ["Si", 0.4885, 0.2779, 0.0064], ["Si", 0.7777, 0.9662, 0.9983], ["Si", 0.5023, 0.7176, 0.0012], ["Si", 0.729, 0.5298, 0.0015], ["O", 0.243, 0.7934, 0.495], ["O", 0.3656, 0.602, 0.8846], ["O", 0.8375, 0.2516, 0.4828], ["Ti", 0.7959, 0.6119, 0.9042], ["O", 0.2186, 0.2785, 0.7868], ["O", 0.0791, 0.8941, 0.5724], ["O", 0.9057, 0.2142, 0.7167], ["O", 0.6004, 0.7599, 0.6354], ["Ti", 0.9069, 0.8162, 0.8263], ["O", 0.8662, 0.6426, 0.8111], ["O", 0.4537, 0.2775, 0.6416], ["O", 0.1495, 0.0371, 0.6437], ["Ti", 0.704, 0.6016, 0.804], ["O", 0.208, 0.5017, 0.8217], ["Ti", 0.2825, 0.9144, 0.6458], ["O", 0.2, 0.2404, 0.4912], ["O", 0.5766, 0.5052, 0.6716], ["O", 0.0657, 0.7344, 0.8414], ["O", 0.0757, 0.6529, 0.5575], ["O", 0.6745, 0.5747, 0.8674], ["O", 0.1826, 0.8242, 0.6938], ["O", 0.7132, 0.6197, 0.7394], ["O", 0.4536, 0.9834, 0.489], ["O", 0.2423, 0.5625, 0.7334], ["O", 0.8287, 0.6425, 0.6669], ["Ti", 0.1856, 0.5245, 0.5971], ["O", 0.6825, 0.1787, 0.6059], ["Ti", 0.1983, 0.7887, 0.5517], ["O", 0.4311, 0.4427, 0.8063], ["O", 0.9234, 0.1076, 0.6437], ["O", 0.6296, 0.0833, 0.679], ["Ti", 0.1071, 0.8902, 0.7443], ["O", 0.4137, 0.0014, 0.6596], ["O", 0.0839, 0.7451, 0.9549], ["O", 0.5712, 0.7181, 0.8152], ["O", 0.5597, 0.226, 0.8018], ["O", 0.309, 0.5127, 0.6479], ["O", 0.605, 0.6107, 0.9934], ["Ti", 0.0395, 0.1512, 0.6846], ["Ti", 0.7091, 0.8988, 0.9032], ["O", 0.0844, 0.314, 0.67], ["Sc", 0.7684, 0.2092, 0.6686], ["O", 0.6969, 0.4368, 0.7949], ["O", 0.0058, 0.4557, 0.5938], ["Sc", 0.5233, 0.7036, 0.8899], ["O", 0.9097, 0.4637, 0.7169], ["O", 0.5361, 0.8915, 0.8895], ["O", 0.4306, 0.7374, 0.9541], ["Ti", 0.4349, 0.4187, 0.6707], ["O", 0.236, 0.8569, 0.7831], ["Ti", 0.6003, 0.8569, 0.78], ["O", 0.8148, 0.3912, 0.6484], ["O", 0.3832, 0.3728, 0.9886], ["Ti", 0.7622, 0.742, 0.6221], ["O", 0.2873, 0.654, 0.5771], ["Ti", 0.8528, 0.3272, 0.7624], ["O", 0.318, 0.8863, 0.5856], ["O", 0.9512, 0.2767, 0.9535], ["Ti", 0.5218, 0.1316, 0.6224], ["Ti", 0.9417, 0.5591, 0.553], ["O", 0.5383, 0.5239, 0.4898], ["O", 0.6597, 0.9969, 0.5303], ["Ti", 0.7343, 0.4919, 0.6911], ["O", 0.5831, 0.9705, 0.6056], ["Ti", 0.9818, 0.4434, 0.6633], ["O", 0.0346, 0.0489, 0.4785], ["Ti", 0.1727, 0.8747, 0.8359], ["O", 0.6255, 0.1343, 0.4571], ["Sc", 0.9939, 0.1911, 0.5103], ["O", 0.0922, 0.0463, 0.7285], ["O", 0.2894, 0.8317, 0.8804], ["Ti", 0.5566, 0.3532, 0.7706], ["Ti", 0.4998, 0.9574, 0.5456], ["O", 0.8182, 0.8852, 0.5999], ["Sc", 0.9002, 0.3121, 0.895], ["O", 0.9777, 0.7787, 0.7391], ["O", 0.9534, 0.4949, 0.4972], ["O", 0.7196, 0.2294, 0.8793], ["O", 0.5363, 0.8595, 0.7245], ["O", 0.4288, 0.119, 0.5696], ["Ti", 0.2798, 0.4306, 0.7742], ["O", 0.418, 0.3739, 0.7286], ["O", 0.77, 0.8331, 0.7774], ["Ti", 0.2298, 0.6496, 0.6846], ["O", 0.7931, 0.6311, 0.5741], ["O", 0.2643, 0.3127, 0.8773], ["Ti", 0.3621, 0.4474, 0.8642], ["O", 0.6916, 0.3382, 0.7218], ["O", 0.6821, 0.7386, 0.9258], ["O", 0.0955, 0.5842, 0.6548], ["O", 0.12, 0.1583, 0.5661], ["O", 0.8537, 0.7852, 0.8813], ["O", 0.8975, 0.0928, 0.5583], ["Ti", 0.5911, 0.9184, 0.6734], ["Sc", 0.2798, 0.2293, 0.5498], ["Ti", 0.7471, 0.0297, 0.5775], ["O", 0.5823, 0.9997, 0.8032], ["O", 0.7255, 0.7153, 0.4879], ["O", 0.229, 0.5315, 0.9561], ["O", 0.1282, 0.1271, 0.9819], ["Sc", 0.2519, 0.6954, 0.9326], ["O", 0.4993, 0.3896, 0.8912], ["Sc", 0.6214, 0.631, 0.5295], ["O", 0.9264, 0.5009, 0.8833], ["Ti", 0.8215, 0.7498, 0.7208], ["O", 0.1191, 0.6243, 0.4578], ["O", 0.76, 0.8642, 0.6842], ["Ti", 0.4519, 0.7028, 0.6001], ["Ti", 0.6941, 0.1202, 0.8281], ["O", 0.3542, 0.7468, 0.654], ["O", 0.9581, 0.3977, 0.7969], ["O", 0.7249, 0.0018, 0.9489], ["O", 0.3748, 0.3715, 0.459], ["Ti", 0.5642, 0.244, 0.9058], ["O", 0.8877, 0.8699, 0.984], ["O", 0.7756, 0.506, 0.9507], ["Ti", 0.0339, 0.0408, 0.5947], ["O", 0.5142, 0.7829, 0.5492], ["O", 0.8044, 0.1873, 0.794], ["O", 0.878, 0.876, 0.4554], ["Sc", 0.0239, 0.5442, 0.8304], ["O", 0.7707, 0.9843, 0.8547], ["O", 0.2478, 0.3965, 0.5718], ["Ti", 0.3714, 0.9845, 0.8955], ["O", 0.238, 0.0435, 0.8556], ["O", 0.0227, 0.936, 0.8096], ["O", 0.3114, 0.996, 0.9506], ["O", 0.5623, 0.2242, 0.9638], ["O", 0.5245, 0.5706, 0.5856], ["O", 0.4711, 0.1213, 0.8845], ["Ti", 0.1821, 0.2104, 0.8426], ["O", 0.03, 0.2292, 0.861]]}, "definitions": "The barrier for holes is the channel's valence edge less the insulator's, and that for electrons is the insulator's conduction edge less the channel's. By our own rule, the glass's valence edge passes over one filled level for every 20 anions, which in oxides usually puts it 0.2 to 0.7 eV under the highest, and with nitrogen can put it further. Its conduction edge passes over up to as many empty levels that are spread over fewer than ten atoms.", "notes_on_the_results": {"why_null": "Most of this design's stacks have no gap, so charge can cross their interfaces and pin the line-up. The mean barriers are left null, as are those of each stack with no gap."}, "run_times": ["r²SCAN and HSE06 on the channel's crystal in our DFT code (8 atoms): 26 s on 16 vCPUs (Intel Xeon).", "melt, quench and vibrations of the glass with PET-MAD, 6 runs (116 atoms): 2,890 to 3,212 s each on 4 vCPUs (AMD EPYC).", "r²SCAN relaxation of the glass in our DFT code, 6 runs (116 atoms): 188 to 432 s each on 16 vCPUs (AMD EPYC, Intel Xeon).", "levels of the glass in our DFT code, once with HSE06 and twice with dielectric-dependent PBE0, 6 runs (116 atoms): 326 to 582 s each on 16 vCPUs (AMD EPYC, Intel Xeon).", "melt and quench of the insulator on the channel with PET-MAD, 10 runs (220 atoms): 549 to 1,225 s each on 16 vCPUs (AMD EPYC, Intel Xeon).", "r²SCAN relaxation of the stack in our DFT code, 10 runs (220 atoms): 139 to 567 s each on 16 vCPUs (AMD EPYC, Intel Xeon)."]}